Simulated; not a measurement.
{"formula": "BaCuP", "space_group": "Cmcm", "property": "orbital make-up of the electronic states", "method": {"name": "r²SCAN+rVV10, with Löwdin's projections of the states", "program": "our DFT code", "known_error": "In our tests on 61 crystals, our DFT code and VASP agreed within 0.05 eV on a centre and 1 point on a share nine times in ten, but another choice of orbitals often changes a share by 10 to 60% of itself, and typically moves a centre by 0.1 eV, or by 0.3 for an early metal's d and 0.7 for a metal's p."}, "notes": ["Our DFT code projects the states on free atoms' orbitals, made orthogonal by Löwdin's method, and our own script averages over energy, so counts and shares are approximate.", "A shell's centre is the mean energy of the middle 80% of its filled states, over all its element's atoms, and its marks are the means around their 10% and 90% points. Its count includes its share of the bonds, so a formally empty shell has one too.", "Energies are from the Fermi level, and states are counted down to −12 eV, or −17 for Ba 5p and P 3p. A shell may have gaps between its marks, so its centre is a mean and needn't be a level. Weight in a distant band can pull a mark far out, and the centre too.", "Densities of states are of both spins, and are converged to about 5%, except beside narrow peaks and in dips. Those at the Fermi level are averaged over about 0.1 eV, so beside a steep edge they take in its tail.", "The rest of the states lies in shells that aren't named, such as most elements' outer s, or in no orbital, as between the atoms. Most metals' empty p shells aren't projected on, so their neighbours' counts and shares take in part of that weight.", "The empty d shell of Ba is projected on for the shares, and not for the counts.", "The d shell of Ba is wide enough to take in part of the neighbours' states, so its weight at the Fermi level can be too high.", "These states are calculated without spin–orbit coupling, which would split Ba 5p."], "caution": "The crystal's structure or ground state is in some doubt; see the notes after the results.", "values": {"filled_shells": {"Ba 5p": {"electrons_per_atom": 6.0, "centre_eV": -13.67, "lower_mark_eV": -13.9, "upper_mark_eV": -13.2}, "Cu 3d": {"electrons_per_atom": 9.8, "centre_eV": -3.19, "lower_mark_eV": -4.2, "upper_mark_eV": -2.0}, "P 3p": {"electrons_per_atom": 4.7, "centre_eV": -2.35, "lower_mark_eV": -4.5, "upper_mark_eV": -1.0}}, "states_at_the_fermi_level_per_eV_per_atom": 0.008, "mean_states_per_eV_per_atom_in_ranges_from_the_fermi_level": {"−1.5 to 0 eV": 0.57, "−0.3 to 0 eV": 0.049, "0 to 0.3 eV": 0.008, "0 to 1.5 eV": 0.31}, "shares_at_the_fermi_level_percent": {"P 3p": 63, "Ba 5d": 17, "Cu 3d": 13, "the rest": 7}, "states_at_the_fermi_level_per_eV_per_atom_of_its_element": {"Ba 5d": 0.004, "Cu 3d": 0.003, "P 3p": 0.014}}, "structure": {"cell": {"a": 4.781, "b": 14.24, "c": 4.849}, "sites": [["Ba", "4c", 0, 0.3546, 0.25], ["Cu", "4a", 0, 0, 0], ["P", "4c", 0, 0.1297, 0.25]], "relaxed_in": "r²SCAN+rVV10", "starting_structure": "a calculated one from the Alexandria database"}, "ground_state": {"method": "r²SCAN+rVV10", "program": "our DFT code", "energy_above_hull_meV_per_atom": 29, "magnetic_order": "none"}, "notes_on_the_results": {"notes": ["Within 1.5 eV of the Fermi level the density of states, per eV and atom and averaged over about 0.1 eV, is highest (1.39) at −1.30 eV. It stays above half of that from −1.78 to −0.93 eV, which reaches beyond those 1.5 eV. Within 1.5 eV of the Fermi level it is lowest (0.004) at +0.05 eV.", "The remaining notes are on the crystal's structure and ground state.", "The crystal lies 29 meV per atom above another structure of this formula, one from the Materials Project in space group P6_3/mmc.", "The ground state's bands, in r²SCAN+rVV10, touch or overlap only slightly, and that functional can close a real gap."]}, "run_times": {"this_property": ["Our DFT code, r²SCAN+rVV10 single point with density of states, 2 runs (6 atoms, 8×8×8 k-mesh, 3,150-point k-mesh for the density of states): 25 s each on 16 vCPUs (AMD EPYC).", "Of these, the runs added for the analysis of the shells (methods run: r²SCAN+rVV10) used 6.7 vCPU-minutes.", "Of these, the runs added for the analysis of the Fermi level (methods run: r²SCAN+rVV10) used 6.7 vCPU-minutes.", "A calculation may also rest on runs that weren't added for it."]}}